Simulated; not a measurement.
{"formula": "(H5O2)2(SO4)", "space_group": "P-42_1c", "property": "Bader charges", "method": {"name": "r²SCAN+rVV10, with Bader's analysis of the density", "program": "our DFT code", "known_error": "In our tests on over 100 crystals, our DFT code's and VASP's mean charges of an element differed by 0.01 e in the median, and by about 0.3 e at most, in perchlorates, where our DFT code's match a calculation with all the electrons."}, "notes": ["Sites are numbered by element in the order of the structure's list, and are given only where an element's atoms differ by 0.05 e or more.", "A Bader charge is not an oxidation state: in a salt it's usually smaller, and in an alloy it also counts how the atoms share the space.", "Our own script averages the atoms' charges, and gives any maximum of the density on a bond between two like atoms of a non-metal or metalloid to those atoms.", "The remaining notes are on the crystal's structure and ground state.", "In a crystal of molecules, the gap in r²SCAN+rVV10 was typically 35 to 45% narrower than by G₀W₀ in our tests."], "structure": {"cell": {"a": 7.388, "c": 6.152}, "sites": [["H", "4d", 0, 0.5, 0.0713], ["H", "8e", 0.0015, 0.7327, 0.6728], ["H", "8e", 0.1497, 0.6897, 0.095], ["S", "2a", 0, 0, 0], ["O", "8e", 0.0578, 0.6522, 0.563], ["O", "8e", 0.0909, 0.1382, 0.8638]], "relaxed_in": "r²SCAN+rVV10", "starting_structure": "a measured one, of the deuterated compound, from the Crystallography Open Database"}, "values": {"mean_charges_e": {"H": 0.66, "S": 4.08, "O": -1.34}, "charges_of_unlike_sites_e": {"O1": -1.25, "O2": -1.42}, "mean_basin_volumes_Å3": {"H": 1.5, "S": 3.6, "O": 18.0}}, "ground_state": {"method": "r²SCAN+rVV10", "program": "our DFT code", "energy_above_hull_meV_per_atom": 0, "magnetic_order": "none"}, "notes_on_the_results": {"notes": ["The basins leave out 4% of the cell, where the density is under 0.001 electrons per bohr³.", "The remaining notes are on the crystal's structure and ground state.", "Its volume ends 6% smaller than in the measured structure from which it began. The calculation leaves out thermal and zero-point expansion."]}, "run_times": {"this_property": ["Our DFT code, r²SCAN+rVV10 single point with Bader charges (38 atoms, 108 k-points): 16 s on 16 vCPUs (AMD EPYC)."]}}